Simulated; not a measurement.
{"formula": "Ti2VZnC", "space_group": "P4/mmm", "property": "plasma frequency and Fermi velocity", "method": {"name": "r²SCAN", "program": "The DFT code and BoltzTraP2 26.3.1", "known_error": "In our tests on 28 metals, its plasma frequencies missed the measured ones by 13% in the median and were mostly too high, most of all in the magnets Fe and FeSn, at 1.7 and 2.6 times the measured."}, "notes": ["BoltzTraP2 interpolated the bands from 902 irreducible k-points. The sums over the Fermi surface are at 300 K, without spin–orbit coupling, averaged over magnetic domains. The plasma frequency is Drude's, unscreened. All electrons are taken to have one mean free path λ, which isn't calculated. Correlations that make electrons heavier are left out.", "These are the figures of the magnetic order that is given, and can change much with that order.", "The remaining notes are on the crystal's structure and ground state.", "r²SCAN can give a metal moments that are too large, or that the real one lacks, and can choose the wrong order."], "caution": "The crystal's structure or ground state is in some doubt; see the notes after the results.", "structure": {"cell": {"a": 4.157, "c": 3.975}, "sites": [["Ti", "2e", 0, 0.5, 0.5], ["V", "1a", 0, 0, 0], ["Zn", "1c", 0.5, 0.5, 0], ["C", "1b", 0, 0, 0.5]], "relaxed_in": "r²SCAN", "starting_structure": "a calculated one from the Alexandria database"}, "values": {"plasma_frequency_eV": 1.81, "rms_fermi_velocity_1e5_m_per_s": 1.67, "resistivity_times_mean_free_path_1e-16_ohm_m2": 28.1, "lowest_plasma_frequency_eV": 1.73, "highest_plasma_frequency_eV": 1.85, "resistivity_times_mean_free_path_along_best_axis_1e-16_ohm_m2": 25.8, "resistivity_times_mean_free_path_along_worst_axis_1e-16_ohm_m2": 34.4}, "ground_state": {"method": "r²SCAN", "program": "dft", "energy_above_hull_meV_per_atom": 65, "magnetic_order": "antiferromagnetic"}, "notes_on_the_results": {"notes": ["The plasma frequency is 1.85 eV in the ab plane and 1.73 along c, with a root mean square of 1.81. On their own k-mesh, these sums have 0.62 states per eV and atom at the Fermi level.", "The resistivity times λ is 25.8 × 10⁻¹⁶ Ω m² in the ab plane and 34.4 along c, with a harmonic mean of 28.1.", "The remaining notes are on the crystal's structure and ground state.", "In its magnetic order, a distortion shifts atoms by up to 0.01 Å, which is averaged out in the structure that is given."]}, "run_times": {"this_property": ["r²SCAN single point with band energies, 8 runs (20 atoms, 512 k-points, spin-polarised): from 59 s (bands at 56 k-points) to 2.4 min (bands at 320 k-points) on 16 vCPUs (AMD EPYC), summing to 14 min.", "BoltzTraP2, band interpolation and Boltzmann transport, 4 runs (20 atoms, 18 bands): from 4 s (56 irreducible k-points) to 8 s (902 irreducible k-points) on 4 vCPUs (AMD EPYC), summing to 21 s.", "Together these used 3.7 vCPU-hours."]}}